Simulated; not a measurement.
{"formula": "Rb3Sb", "space_group": "P6_3/mmc", "property": "large polarons", "method": {"name": "r²SCAN+rVV10, by Fröhlich's model and Feynman's solution of it, from the band masses, the Born charges and the vibrations at Γ, with the response to a field in r²SCAN", "program": "dft", "known_error": "In our tests on six simple semiconductors and halides, the electrons' coupling lay within 20% of the value that follows from measurements in five (listed by Devreese, arXiv:cond-mat/0004497) and was half of it in CuCl (whose measured phonon we took from memory), and holes, edges of d or f bands and compounds of Pb, Bi or Po weren't tested."}, "notes": ["Spin–orbit coupling is left out. Where an edge is made of the levels of Sb, other than s levels, it can change that carrier's mass severalfold, and the other values change with the mass.", "Masses are in electron masses, at the polar phonons' energy from each band edge, and α is the Fröhlich coupling. The model leaves out short-range forces, which can trap a carrier whatever its α."], "caution": "Some of these results are doubtful; see the notes after them.", "structure": {"cell": {"a": 6.306, "c": 11.124}, "sites": [["Rb", "2b", 0, 0, 0.25], ["Rb", "4f", "1/3", "2/3", 0.5837], ["Sb", "2c", "1/3", "2/3", 0.25]], "relaxed_in": "r²SCAN+rVV10", "starting_structure": "a calculated one from the Materials Project"}, "values": {"electron_frohlich_coupling": null, "electron_polaron_binding_meV": null, "electron_polaron_mass_m_e": null, "hole_frohlich_coupling": null, "hole_polaron_binding_meV": null, "hole_polaron_mass_m_e": null, "mean_longitudinal_polar_phonon_meV": null}, "ground_state": {"method": "r²SCAN+rVV10", "program": "dft", "energy_above_hull_meV_per_atom": 0, "magnetic_order": "none"}, "notes_on_the_results": {"notes": ["A polar vibration is so soft that the coupling depends on small errors in the forces. The lowest polar one lies at 28 cm⁻¹, and its kinetic energy is 85% Rb and 15% Sb. Adding (2.5 meV)² to the square of each vibration's energy changes the coupling by more than our limit of 8%.", "ε∞ is 6.18 and ε₀ is 11.9, and 1/ε∞ − 1/ε₀, as a mean over directions, is 0.0765. The longitudinal polar modes that screen most lie between 4 and 13 meV. One mean stands for them only roughly. Of all this, only ε∞ counts as a value.", "Electrons, at Γ: the conductivity mass is 0.15, and α uses ⟨√m⟩² = 0.15. Summed over the polar modes, α is 1.15, and with a mean phonon of 10 meV the length √(ħ/2mω) is 51.3 Å. The polaron is bound by 11.1 meV, and its mass is 0.19. None of these numbers for the electrons counts as a value, since they rest on that soft vibration.", "Holes, at M: the conductivity mass is 1.4, and α uses ⟨√m⟩² = 1.7. Summed over the polar modes, α is 3.98, and with a mean phonon of 9 meV the length √(ħ/2mω) is 15.4 Å. The polaron is bound by 39.3 meV, and its mass is 5.5. With the band's anisotropy, the coupling is taken to add to the polaron's mass as α = 5.05 would in a round band. By direction and band, the masses run from about 0.60 to 4.2 or more, so one mass stands for them only roughly. None of these numbers for the holes counts as a value, since they rest on that soft vibration, and since in r²SCAN+rVV10 another valley at H, or a flat stretch of the band, lies within 0.05 eV of their edge, and the model leaves that out.", "With so narrow a calculated gap, ε∞ and a light band's mass can be far off, and the polarons' values with them.", "The remaining notes are on the crystal's structure and ground state.", "In r²SCAN+rVV10, a gap as narrow as this crystal's is often half the real one, or less."]}, "run_times": {"this_property": ["r²SCAN+rVV10 finite-difference Γ-point phonons with their ground state, 2 runs (8 atoms): 46 s (144 k-points) and 2.3 min (600 k-points) on 16 vCPUs (AMD EPYC).", "r²SCAN DFPT permittivity and Born charges with their ground state (8 atoms, 144 k-points, further k-points of its own for the field's response): 53 s on 16 vCPUs (AMD EPYC).", "r²SCAN+rVV10 single point with band energies, 4 runs (8 atoms, 75 k-points): from 6 s (bands at 4 k-points) to 14 s (bands at 38 k-points) on 4 vCPUs (AMD EPYC), summing to 45 s.", "r²SCAN+rVV10 single point with band energies (8 atoms, 75 k-points, bands at 49 k-points): 10 s on 16 vCPUs (AMD EPYC).", "Together these used 68 vCPU-minutes."]}}